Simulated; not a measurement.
{"material": "perovskite SrHfO₃, as a (001) film at +3% biaxial strain", "wanted": "its permittivity, soft modes and gap, as a capacitor's dielectric", "series": ["perovskite SrMO₃, as a (001) film at +3% biaxial strain: M changes", "perovskite SrHfO₃, as a (001) film under biaxial strain: the strain changes", "perovskite AHfO₃, as a (001) film at +3% biaxial strain: A changes"], "method": "Plane-wave PAW DFT in VASP 6.6.1 (a patched build, r10), at 0 K and without spin, in a neutral periodic cell, Sr₄Hf₄O₁₂. It has a cutoff of 600 eV, mostly the GW potentials, a correction for Pulay stress, and 16 k-points, moved a quarter of a step off Γ. The learned potential PET-MAD searched for distortions from 34 shaken starts, in 2 orientations, and PBEsol relaxed its lowest 3 minima and went on from the lowest. Each functional relaxed the atoms and the lattice itself, and went on downhill wherever a vibration at Γ was unstable, alone or with a strain, whose stiffness was taken from the learned potential. So only distortions with this cell's period were tried. The film is a bulk cell with no surfaces, which can stretch and shear out of its plane. Its strain is counted from the stress-free cell's lattice in the same functional, made cubic at its own volume, and is positive in tension. Force constants are by central differences: along all 57 directions in PBEsol, and along the soft and polar ones (12 in r²SCAN+rVV10 and 13 in the LDA) in the others, with PBEsol's between the rest. Optical permittivities and Born charges are by perturbation theory, which VASP doesn't have for meta-GGAs. So each permittivity that is labelled r²SCAN+rVV10 has that functional's structure and forces, but PBEsol's optical part and Born charges on that structure. For fields of 1 MV/cm, the atoms are relaxed at fixed strain under the field's forces on their zero-field Born charges, with the symmetry that the field leaves. Gaps are on a finer mesh through Γ. A hybrid's is for the r²SCAN+rVV10 structure, as PBEsol's gap there plus the hybrid's change from it on a coarse mesh. The dielectric-dependent hybrid is PBE0 with its share of exact exchange set to 1 over PBEsol's mean optical permittivity there.", "definitions": "Permittivities are relative and at fixed strain, for one domain with classical ions at 0 K, and have no part from moving walls, hopping defects or carriers. a, b and c are the conventional axes of the ideal perovskite structure, as this cell deforms them. Where it shears them, values along a, b and c are along the three perpendicular directions that lie nearest to them. A mean is a third of the trace. A numerical range is for every force constant being 0.1 eV/Å² stiffer or softer, and a permittivity is given as over a value where a direction that carries a dipole is too flat to resolve. The permittivity between two fields is the change in electric displacement over the change in field, each applied to the relaxed cell. An axis's soft mode is the lowest transverse vibration that gives at least a tenth of the ions' permittivity along it, or else the one that gives most. Where several give about a tenth, a slight change in the forces can change which that is. Even with no strain, a film's plane can split equal vibrations, and so their share. A negative frequency is an imaginary one. A polar distortion is one that allows a polarisation which the ions on their ideal sites wouldn't, and may be only a dopant's off-centring. Shifts are from the nearest ideal sites, less the anions' mean shift. Their polarisation has no part from the electrons, and includes that of the atoms that move around a dopant or vacancy, which isn't ferroelectricity. Space groups hold within 0.012 Å, and coordinations are Hoppe's effective ones. A cell's framework is the bonds of the cations on Hf's sites, up to 1.3 times each one's mean length. The cell counts as its phase while it keeps most of the ideal framework's bonds, gains few others, and keeps roughly its shape, so it may be tilted, distorted, or rebuilt around a dopant.", "known_errors": ["Against measurements, where the first method is judged by marks that were set beforehand. In these checks alone, a cell with any polar distortion counts as having a 1/ε of 0, since none of the measured crystals is ferroelectric.", "1/ε of zirconates, hafnates, scandates and like perovskites at room temperature, in r²SCAN+rVV10, PBEsol and the LDA: 22 values are off by a mean 10%, 13% and 11%, or with signs −2.5%, −8% and −2.3% (mark 20%). That passes.", "1/ε between undoped oxides or their axes, in r²SCAN+rVV10, PBEsol and the LDA: 20 changes are off by 23%, 24% and 26% of their mean size (mark 50%); the sign is right in 20, 20 and 20 of 20 (mark 80%). That passes. Scored again afterwards, with each polar cell's own permittivity: 20 changes are off by 24%, 26% and 26% of their mean size; the sign is right in 20, 19 and 20 of 20.", "Anatase's soft mode under strain, with no measurement on strained rutile, in r²SCAN+rVV10, PBEsol and the LDA: 3 changes are off by 113%, 121% and 62% of their mean size (mark 50%); the sign is right in 3, 3 and 3 of 3 (mark 100%). That misses.", "The permittivity in a field has no check against measurements for such oxides.", "Undoped oxides' soft modes at room temperature, in r²SCAN+rVV10, PBEsol and the LDA: 11 values are off by a mean 17%, 27% and 15%, or with signs −14%, −27% and −9% (mark 15%). That misses.", "Lattice constants from rutile to RuO₂, IrO₂ and SnO₂, in r²SCAN+rVV10, PBEsol and the LDA: 6 changes are off by 10%, 17% and 16% of their mean size (mark 20%); the sign is right in 6, 6 and 6 of 6 (mark 100%). That passes.", "Undoped oxides' lattice constants at room temperature, in r²SCAN+rVV10, PBEsol and the LDA: 12 values are off by a mean 0.2%, 0.3% and 1.2%, or with signs −0.2%, −0.3% and −1.2% (mark 0.5%). That passes.", "Undoped oxides' optical permittivity, which for the first method is PBEsol's on its structure, in r²SCAN+rVV10, PBEsol and the LDA: 7 values are off by a mean 15%, 16% and 15%, or with signs 15%, 16% and 15% (mark 10%). That misses.", "Undoped oxides' gaps, mostly optical ones, in HSE06, the dielectric-dependent hybrid, r²SCAN+rVV10, PBEsol and the LDA: 18 values are off by a mean 8%, 6%, 29%, 42% and 40%, or with signs −2.6%, 3.0%, −29%, −42% and −40% (mark 10%); 11 changes are off by 38%, 20%, 38%, 48% and 43% of their mean size (mark 50%); the sign is right in 10, 11, 10, 9 and 10 of 11 (mark 80%). That passes.", "A ferroelectric cell's permittivity is that of one frozen domain. So a dopant or strain that makes it more polar can lower it here, and yet raise it at room temperature, by bringing the Curie point nearer. No such permittivity has a check against measurements.", "A finer k-mesh moved a soft mode's force constant by up to 0.1 eV/Å² in rutile, anatase and SrTiO₃, which is about 3% of a permittivity of 100, and 30% of one of 1,000. Equivalent axes can differ by as much. Four cases were repeated whole on finer meshes, which moved their gaps by under 1%.", "In the first 63 repeats in Quantum ESPRESSO, with other potentials, PBEsol's 1/ε differed by a median 3%. Soft crystals differed more: KTaO₃'s permittivity was about 330 here and 2,500 there, and BaO's 109 and 75.", "The learned potential slightly favours polar forms. Of the first 135 cells that were searched again from another seed, two ended lower, by 1 and 4 meV per formula unit. "], "static_permittivity_normal_to_the_film": {"r²SCAN+rVV10": 25.4, "PBEsol": 27.8, "LDA": 25.5}, "static_permittivity_along_a_b_c": {"r²SCAN+rVV10": [55.2, 55.2, 25.4], "PBEsol": [61.7, 61.7, 27.8], "LDA": [50.7, 50.7, 25.5]}, "mean_static_permittivity": {"r²SCAN+rVV10": 45.2, "PBEsol": 50.4, "LDA": 42.3}, "principal_static_permittivities": {"r²SCAN+rVV10": [25.4, 37.5, 72.8], "PBEsol": [27.8, 44.1, 79.2], "LDA": [25.5, 38.3, 63.0]}, "optical_permittivity_along_a_b_c": {"PBEsol on the r²SCAN+rVV10 structure": [4.47, 4.47, 4.4], "PBEsol": [4.47, 4.47, 4.4], "LDA": [4.49, 4.49, 4.41]}, "normal to the film": {"static_permittivity's_numerical_range": {"r²SCAN+rVV10": [24.8, 26.0], "PBEsol": [27.1, 28.5], "LDA": [24.9, 26.1]}, "permittivity_between_fields_of_±1_MV_per_cm": {"r²SCAN+rVV10": 25.3, "PBEsol": 27.8, "LDA": 25.5}, "polarisation_gained_in_each_field_uC_per_cm2": {"r²SCAN+rVV10": [2.16, 2.16], "PBEsol": [2.37, 2.37], "LDA": [2.17, 2.17]}, "energy_stored_in_each_field_J_per_cm3": {"r²SCAN+rVV10": [1.07, 1.07], "PBEsol": [1.18, 1.18], "LDA": [1.08, 1.08]}}, "soft_mode_along_a_b_c_per_cm": {"r²SCAN+rVV10": [88, 88, 115], "PBEsol": [86, 86, 108], "LDA": [103, 103, 116]}, "its_share_of_the_ions'_permittivity": {"r²SCAN+rVV10": [0.41, 0.41, 0.37], "PBEsol": [0.2, 0.2, 0.39], "LDA": [0.41, 0.41, 0.35]}, "the_cell's_lowest_and_highest_optical_vibration_per_cm": {"PBEsol": [64, 783]}, "gap_eV": {"r²SCAN+rVV10": 4.49, "PBEsol": 3.91, "LDA": 3.88, "HSE06": 5.56, "dielectric-dependent hybrid": 6.09}, "dielectric-dependent_hybrid's_share_of_exact_exchange": 0.225, "space_group": {"r²SCAN+rVV10": "Pnma", "PBEsol": "Pnma", "LDA": "Pnma"}, "a_b_c_A": {"r²SCAN+rVV10": [4.198, 4.198, 4.006], "PBEsol": [4.194, 4.194, 4.002], "LDA": [4.158, 4.158, 3.965]}, "angles_deg": {"r²SCAN+rVV10": [90.0, 90.0, 90.0], "PBEsol": [90.0, 90.0, 90.0], "LDA": [90.0, 90.0, 90.0]}, "volume_per_formula_unit_A3": {"r²SCAN+rVV10": 70.59, "PBEsol": 70.38, "LDA": 68.55}, "mean_polar_shift_of_Hf_along_a_b_c_A": {"r²SCAN+rVV10": [0.0, 0.0, 0.0], "PBEsol": [0.0, 0.0, 0.0], "LDA": [0.0, 0.0, 0.0]}, "mean_angle_at_the_anions_that_join_octahedra_deg": {"r²SCAN+rVV10": 159.1, "PBEsol": 157.9, "LDA": 156.9}, "as_a_film": {"normal_along_a_b_c": [0.0, 0.0, 1.0], "mean_stress_in_the_plane_GPa": {"r²SCAN+rVV10": 9.9, "PBEsol": 9.4, "LDA": 10.1}, "energy_over_the_stress-free_cell_meV_per_formula_unit": {"r²SCAN+rVV10": 126.0, "PBEsol": 120.8, "LDA": 125.2}}, "what_explains_them_in_r²SCAN+rVV10": {"by_element": {"Sr": {"mean_bond_A": 2.75, "shortest_bond_A": 2.558, "coordination": 8.5, "largest_shift_A": 0.12, "mean_PBEsol_born_charge_along_a_b_c_e": [2.55, 2.55, 2.43]}, "Hf": {"mean_bond_A": 2.099, "shortest_bond_A": 2.054, "coordination": 5.9, "largest_shift_A": 0.0, "mean_PBEsol_born_charge_along_a_b_c_e": [5.63, 5.63, 5.86]}, "O": {"largest_shift_A": 0.46, "mean_PBEsol_born_charge_along_a_b_c_e": [-2.73, -2.73, -2.76]}}, "framework's_bonds": {"ideal": 24, "lost": 0, "new": 0}, "valence_edge": {"over_the_mean_potential_at_the_oxygen_cores_eV": 121.55, "elements'_shares": {"O": 0.95}}, "conduction_edge": {"over_the_mean_potential_at_the_oxygen_cores_eV": 126.04, "elements'_shares": {"Hf": 0.81, "Sr": 0.13, "O": 0.06}}}, "changes": {"from": "perovskite SrHfO₃, as a (001) film at 0% biaxial strain", "1000 over the static permittivity normal to the film": {"r²SCAN+rVV10": 2.6, "PBEsol": 1.9, "LDA": 2.5, "methods_agree_on_the_sign": "yes"}, "1000 over the mean static permittivity": {"r²SCAN+rVV10": -14.1, "PBEsol": -13.3, "LDA": -11.8, "methods_agree_on_the_sign": "yes"}, "the permittivity between fields of ±1 MV/cm normal to the film": {"r²SCAN+rVV10": -2.0, "PBEsol": -1.5, "LDA": -1.8, "methods_agree_on_the_sign": "yes"}, "the gap, in eV": {"r²SCAN+rVV10": -0.28, "PBEsol": -0.27, "LDA": -0.25, "HSE06": -0.29, "dielectric-dependent hybrid": -0.29, "methods_agree_on_the_sign": "yes"}}, "r²SCAN+rVV10_structure": {"cell_A": [[4.198, 4.198, 0.0], [4.198, -4.198, 0.0], [0.0, 0.0, -8.013]], "fractional_positions": {"Sr": "0.9946 0.9799 0.5000; 0.0054 0.0201 0.0000; 0.5054 0.4799 0.5000; 0.4946 0.5201 0.0000", "Hf": "0.0000 0.5000 0.7500; 0.0000 0.5000 0.2500; 0.5000 0.0000 0.7500; 0.5000 0.0000 0.2500", "O": "0.0757 0.5131 0.5000; 0.9243 0.4869 0.0000; 0.2683 0.2687 0.7882; 0.4243 0.0131 0.5000; 0.2683 0.2687 0.2118; 0.5757 0.9869 0.0000; 0.2317 0.7687 0.7882; 0.2317 0.7687 0.2118; 0.7683 0.2313 0.7118; 0.7317 0.7313 0.7118; 0.7683 0.2313 0.2882; 0.7317 0.7313 0.2882"}}, "run_times": ["a search with the learned potential PET-MAD, 2 runs (20 atoms): 58 to 61 s each on 16 vCPUs (AMD EPYC).", "PBEsol relaxation in VASP, 6 runs (20 atoms): 121 to 331 s each on 16 vCPUs (AMD EPYC, Intel Xeon).", "PBEsol forces on displaced atoms in VASP, 4 runs (20 atoms): 451 to 917 s each on 16 vCPUs (AMD EPYC, Intel Xeon).", "r²SCAN+rVV10 relaxation in VASP, 2 runs (20 atoms): 453 to 967 s each on 16 vCPUs (AMD EPYC).", "PBEsol permittivity and Born charges by perturbation theory in VASP, 3 runs (20 atoms): 510 to 728 s each on 16 vCPUs (AMD EPYC, Intel Xeon).", "r²SCAN+rVV10 forces on displaced atoms in VASP, 4 runs (20 atoms): 560 to 811 s each on 16 vCPUs (AMD EPYC, Intel Xeon).", "r²SCAN+rVV10 relaxation under constant forces in VASP (20 atoms): 706 s on 16 vCPUs (AMD EPYC).", "r²SCAN+rVV10 levels on a fine mesh in VASP (20 atoms): 415 s on 16 vCPUs (AMD EPYC).", "PBEsol relaxation under constant forces in VASP (20 atoms): 164 s on 16 vCPUs (AMD EPYC).", "PBEsol levels on a fine mesh in VASP, 3 runs (20 atoms): 229 to 274 s each on 16 vCPUs (AMD EPYC).", "LDA relaxation in VASP, 2 runs (20 atoms): 221 to 301 s each on 16 vCPUs (AMD EPYC).", "LDA forces on displaced atoms in VASP, 5 runs (20 atoms): 120 to 584 s each on 16 vCPUs (AMD EPYC, Intel Xeon).", "LDA permittivity and Born charges by perturbation theory in VASP (20 atoms): 501 s on 16 vCPUs (AMD EPYC).", "LDA relaxation under constant forces in VASP (20 atoms): 166 s on 16 vCPUs (AMD EPYC).", "LDA levels on a fine mesh in VASP (20 atoms): 185 s on 16 vCPUs (AMD EPYC).", "HSE06 single point in VASP, 2 runs (20 atoms): 504 to 683 s each on 32 vCPUs (AMD EPYC).", "dielectric-dependent hybrid single point in VASP (20 atoms): 480 s on 32 vCPUs (AMD EPYC)."]}